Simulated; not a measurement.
{"kind": "the pinning of a ferroelectric domain wall by a point defect", "material": "AlN", "phase": "wurtzite (P6₃mc), whose non-polar parent has flat hexagonal layers. That phase is assumed, and needn't be the stable one, nor switch in practice", "condition": "a bulk crystal strained across its polar axis, by −2% in both directions, with c relaxed, as in a film", "wall": "180° wall on (21-30), an IDB* with a kink every 2½ cells, whose step moves those kinks", "defect": "O in place of N, with a charge of +1", "site": "at (0.667, 0.333, 0) of the non-polar parent's cell", "method": "Plane-wave PAW DFT at 0 K, with no applied field and no zero-point energy, in our DFT code, whose builds are named with the runs below. The main method is r²SCAN+rVV10, on whose forces the structures were relaxed. The periodic cell has 216 sites and two walls, and is 27 Å long. Its vectors are held at the clean cell's, midway through a step. The defect repeats every 8.0 Å along the wall, one to 81 Å², and every energy is for that area. A uniform background balances its charge, with no correction. Its images make a charged sheet, whose field can attract a wall that is more polarisable than a domain. One wall was put at 8 places, 1.0 Å apart. At each, the defect began on its own site, wherever the switching had carried that, and its diffusion wasn't searched. Deep in a domain the defect lies 8.3 Å or more from either wall. Each time DFT relaxed it, the learned potential PET-MAD then relaxed 11 shaken copies, and DFT tried the lowest other forms that it found, and those from the wall's other places, if any. A wall's stated distance leaves out any slide or lean of under a fifth of a step. At its lowest place, the host's moves and any empty site count from a clean cell whose wall lies only about there, which can shift them by 0.1 Å or more. A climbing elastic band joins each place to the next. It began on the clean wall's path, and on another too where PET-MAD found a lower one from other orders of the moving rows. The values in r²SCAN, PBEsol, LDA and HSE06 are single points on the main method's structures, stretched to each one's own lattice, which tend to agree better than separate relaxations would. Our DFT code's energies are on a shifted 2×2×1 k-mesh, at a cutoff of 540 eV (510 in HSE06). Its search for lower electronic states was on for each of those points, which were closed shells, without spin.", "numerical_checks": "For 55 cases in AlN, GaN and ZnO, a cell of 1.5 or 2 times the area, with longer columns, changed 54 bindings by 0.012 eV on average (7% of their mean size, and 0.15 eV at most, though some under 0.04 eV rose by half or more), and one by 0.22 eV, or 46% (GaN's N vacancy with a charge of +3, which took another form in the wider cell). But the barrier through the defect, less the clean wall's, fell in 46 of the 47 that have one, on average by about 100% of its mean size, and in nine enough to change its sign. For three defects in PbTiO₃, at 2.25 times the area, those two changes were 27% and 87%. For six at HfO₂'s Pbca wall, at twice the area, they were 7% and 104%, and for a charged vacancy the second changed sign. At another of HfO₂'s (010) walls three bindings fell by 8 to 38%, most for a charged vacancy that had held the wall partway through a step. So barriers, and such bindings, hold only for the cell that is named. Other walls of fluorites, and the niobates, hadn't been compared so. In 16 cases VASP's bindings on the same structures differed by 4% on average. Three times as many shaken copies changed none of 15 defects in AlN, HfO₂ and PbTiO₃ by over 1 meV, but shakes can miss a lower form altogether. Only fluorites can have had such starts, and the method says if they did. ", "series": ["The 180° wall on (21-30), an IDB* with a kink every 2½ cells, whose step moves those kinks, in AlN, a bulk crystal strained across its polar axis, by −2% in both directions, with c relaxed, as in a film, with a defect at (0.667, 0.333, 0) of the non-polar parent's cell, in a supercell of 216 sites, changing the defect", "The 180° wall on (21-30), an IDB* with a kink every 2½ cells, whose step moves those kinks, in AlN, with O in place of N, with a charge of +1, at (0.667, 0.333, 0) of the non-polar parent's cell, changing the biaxial strain"], "lab_check": "No measured barrier or binding energy was found, nor any directly measured wall energy, so those are unchecked. The main method met five of six marks on walls' structure and gap, which were set beforehand. At GaN's (10-10) wall one domain's Ga layers lie 7.5 pm along c from the other's N layers, against a measured 8 ± 1 (7% less), and the wall expands by 4.7 pm, against 0 ± 4, which is the miss (1.7% of the planes' spacing; Labat et al., doi:10.1021/acsnano.5b03857). That plane is lower than (11-20), as is seen. The gap there is unchanged within 0.4%, where luminescence suggests a fall of 0.55% (arXiv:1607.04036). That met its mark only barely, so small changes of a gap shouldn't be trusted. In GaN with 31% Sc, the steps between facing columns are 2% larger for the metals, and 15% smaller for N, than those imaged in a film that its authors modelled at that share (arXiv:2312.08645).", "frame": "The wall lies in the xy plane, with the domain A above it and B below, and a step moves it upwards, so that B grows. From the non-polar parent, A's cations are shifted against its anions towards +x, and B's towards −x, and at a 90° wall both towards +z as well. A row is a line of atoms along x.", "meanings": "The binding energy is how far the lowest of the wall's places lies below the defect deep in the domain that it prefers. It's about zero or negative for a defect that repels the wall. The highest climb is the largest rise from any place to a later one as the wall passes, where steps beyond those calculated are taken to have the clean barrier.", "binding_energy_eV": {"r²SCAN+rVV10": 0.162, "r²SCAN": 0.161, "PBEsol": 0.156, "LDA": 0.158, "HSE06": 0.166}, "energy_deep_in_B_less_that_deep_in_A_eV": {"r²SCAN+rVV10": 0.0, "r²SCAN": 0.0, "PBEsol": 0.0, "LDA": 0.0, "HSE06": 0.0}, "clean_wall's_barrier_eV": {"r²SCAN+rVV10": 1.251, "r²SCAN": 1.248, "PBEsol": 1.161, "LDA": 1.209, "HSE06": 1.235}, "barrier_of_the_step_through_the_defect_upwards_and_downwards_eV": {"r²SCAN+rVV10": [1.08, 1.077], "r²SCAN": [1.088, 1.084], "PBEsol": [1.0, 0.996], "LDA": [1.045, 1.041], "HSE06": [1.071, 1.067]}, "highest_climb_to_pass_the_defect_upwards_and_downwards_eV": {"r²SCAN+rVV10": [1.413, 1.459], "r²SCAN": [1.41, 1.456], "PBEsol": [1.317, 1.361], "LDA": [1.367, 1.41], "HSE06": [1.401, 1.448]}, "agreement": "The methods agree on the sign of the defect's binding energy to the wall, and span 6% of the largest value. The methods agree on the sign of the barrier of the step through the defect, as the mean of its two directions, less the clean wall's, and span 6% of the largest value. The methods agree on the sign of the highest climb to pass the defect, in the harder direction, less the clean wall's barrier, and span 6% of the largest value.", "as_the_wall_passes": {"states": ["defect deep in A", "wall 3.6 Å below the defect", "top of band 1", "wall 2.7 Å below the defect", "top of band 2", "wall 1.7 Å below the defect", "top of band 3", "wall 0.7 Å below the defect", "top of band 4", "wall 0.3 Å above the defect", "top of band 5", "wall 1.3 Å above the defect", "top of band 6", "wall 2.3 Å above the defect", "top of band 7", "wall 3.3 Å above the defect", "defect deep in B"], "energies_eV": {"r²SCAN+rVV10": [0.0, -0.006, 1.277, 0.056, 1.298, 0.071, 1.242, -0.121, 0.959, -0.117, 1.099, -0.162, 1.188, 0.035, 1.241, -0.032, 0.0], "r²SCAN": [0.0, -0.006, 1.273, 0.057, 1.295, 0.072, 1.241, -0.12, 0.968, -0.116, 1.097, -0.161, 1.188, 0.035, 1.238, -0.032, 0.0], "PBEsol": [0.0, -0.005, 1.187, 0.051, 1.206, 0.064, 1.144, -0.12, 0.879, -0.116, 1.015, -0.156, 1.094, 0.032, 1.154, -0.027, 0.0], "LDA": [0.0, -0.005, 1.234, 0.052, 1.252, 0.066, 1.187, -0.122, 0.923, -0.117, 1.061, -0.158, 1.137, 0.033, 1.201, -0.027, 0.0], "HSE06": [0.0, -0.005, 1.262, 0.055, 1.283, 0.069, 1.226, -0.127, 0.944, -0.123, 1.079, -0.166, 1.173, 0.034, 1.226, -0.03, 0.0]}}, "in_r²SCAN+rVV10": {"clean_wall_energy_mJ_per_m2": 322, "single_domain": {"lattice_Å": {"a": 3.042, "c": 5.026}, "tensile_stress_GPa": {"a": -10.6, "c": 0.0}, "change_of_polarisation_as_the_wall_passes_by_Berry_phases_µC_per_cm2": 289.3}, "deep_in_A": {"O in place of N": {"distances_to_the_nearest_counter_ions_Å": [1.92, 1.92, 1.92, 1.97, 3.16], "Bader_charge": -1.8}, "furthest_move_of_a_host_atom": "Al, by 0.07 Å"}, "deep_in_B": {"O in place of N": {"distances_to_the_nearest_counter_ions_Å": [1.92, 1.92, 1.92, 1.97, 3.16], "Bader_charge": -1.8}, "furthest_move_of_a_host_atom": "Al, by 0.07 Å"}, "at_the_lowest_of_the_wall's_places": {"O in place of N": {"distances_to_the_nearest_counter_ions_Å": [1.88, 1.89, 1.9, 2.01, 3.17], "Bader_charge": -1.79}, "furthest_move_of_a_host_atom": "Al, by 0.12 Å"}}, "from_the_last_filled_level_to_the_first_empty_one_on_the_k-mesh_deep_in_A_deep_in_B_and_at_the_lowest_place_eV": {"about": "The charged sheet bends the bands across this cell, which can narrow these by 1 eV or more, and in a squat cell its images can widen them. So they're neither the crystal's gap nor a lone defect's level.", "r²SCAN+rVV10": [5.19, 5.19, 5.15], "HSE06": [5.94, 5.94, 5.91], "with_the_walls_and_no_defect": {"r²SCAN+rVV10": 5.92, "HSE06": 6.68}}, "structure_in_r²SCAN+rVV10": {"about": "The atoms within 3.9 Å of the defect at the lowest of the wall's places, in Å from it.", "atoms": ["O 0.000 0.000 0.000", "Al -0.645 -1.744 -0.295", "Al -0.640 1.189 -1.320", "Al 0.106 0.612 1.798", "Al 2.015 0.002 0.008", "N 1.971 0.581 1.734", "N 0.003 0.577 -2.926", "N 0.001 -2.277 -1.936", "N -0.002 -2.845 1.006", "N 0.007 2.868 -0.944", "N -2.496 -1.694 -0.288", "N -2.496 1.154 -1.275", "N 2.503 1.166 -1.295", "N 2.506 -1.719 -0.293", "N -0.520 2.285 2.066", "N -0.539 -0.566 3.030", "Al -3.169 -0.001 -0.003", "Al -0.625 -1.145 -3.291", "N -3.034 0.588 1.741", "Al 1.895 -2.296 -1.969", "Al 1.896 0.581 -2.968", "Al 1.891 2.890 -0.957", "Al 0.090 -2.282 2.777", "Al 1.903 -2.884 1.016", "Al -0.622 3.502 0.680"]}, "run_times": ["r²SCAN+rVV10 relaxation of the unit cell in our DFT code, with starts or steps proposed by the learned potential PET-MAD, and its Berry phases, 2 runs (4 atoms): 26 to 32 s each on 8 vCPUs (AMD EPYC).", "r²SCAN+rVV10 relaxations and elastic bands of a clean wall in our DFT code, with starts or steps proposed by the learned potential PET-MAD (108 atoms): 1,051 s on 8 vCPUs (AMD EPYC).", "r²SCAN+rVV10 single points in our DFT code, with a search for lower electronic states (108 atoms): 88 s on 8 vCPUs (AMD EPYC).", "r²SCAN+rVV10 relaxations and elastic bands of the clean wall in the defect's cell, in our DFT code, with starts or steps proposed by the learned potential PET-MAD (216 atoms): 2,260 s on 16 vCPUs (AMD EPYC).", "r²SCAN+rVV10 relaxations of the defect with the wall at one place, in our DFT code, with starts or steps proposed by the learned potential PET-MAD, 10 runs (216 atoms): 87 to 193 s each on 16 vCPUs (AMD EPYC, Intel Xeon).", "r²SCAN+rVV10 relaxations in our DFT code, where the defect's forms at the wall's places differed, from each other's: 6 s on 16 vCPUs (AMD EPYC).", "r²SCAN+rVV10 elastic bands of one step of the wall, in our DFT code, with starts or steps proposed by the learned potential PET-MAD, 7 runs (216 atoms): 556 to 1,159 s each on 16 vCPUs (AMD EPYC).", "r²SCAN+rVV10 single points in our DFT code, with a search for lower electronic states, 2 runs (216 atoms): 240 to 1,510 s each on 16 vCPUs (AMD EPYC, Intel Xeon).", "r²SCAN relaxation of the unit cell in our DFT code, with starts or steps proposed by the learned potential PET-MAD, and its Berry phases, 2 runs (4 atoms): 22 to 27 s each on 8 vCPUs (AMD EPYC).", "r²SCAN single points in our DFT code, with a search for lower electronic states, 2 runs (216 atoms): 301 to 500 s each on 16 vCPUs (Intel Xeon).", "PBEsol relaxation of the unit cell in our DFT code, with starts or steps proposed by the learned potential PET-MAD, and its Berry phases, 2 runs (4 atoms): 20 to 27 s each on 8 vCPUs (AMD EPYC).", "PBEsol single points in our DFT code, with a search for lower electronic states, 2 runs (216 atoms): 172 to 690 s each on 16 vCPUs (AMD EPYC, Intel Xeon).", "LDA relaxation of the unit cell in our DFT code, with starts or steps proposed by the learned potential PET-MAD, and its Berry phases, 2 runs (4 atoms): 17 to 25 s each on 8 vCPUs (AMD EPYC).", "LDA single points in our DFT code, with a search for lower electronic states, 2 runs (216 atoms): 346 to 386 s each on 16 vCPUs (AMD EPYC, Intel Xeon).", "HSE06 relaxation of the unit cell in our DFT code, with starts or steps proposed by the learned potential PET-MAD, 2 runs (4 atoms): 19 to 24 s each on 8 vCPUs (AMD EPYC).", "HSE06 single points in our DFT code, with a search for lower electronic states (216 atoms): 5,273 s on 16 vCPUs (Intel Xeon).", "HSE06 single points in our DFT code, with a search for lower electronic states (216 atoms): 178 s on one H100."]}